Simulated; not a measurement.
{"formula": "La2NiRuO6", "space_group": "P2_1/c", "property": "electric field gradients and quadrupole couplings", "method": {"name": "r²SCAN+U (U = 2.4 eV on Ni)", "program": "our DFT code", "known_error": "In our tests on 74 crystals, none a known magnet or with a U, 83 quadrupole couplings lay typically 10% from the measured ones, but small ones can be far off, and in four salts with nearly degenerate d orbitals Fe's Mössbauer splittings were mostly 1.6 to 3 times too large."}, "notes": ["The gradients are for atoms at rest. Vzz is the tensor's principal value of largest size. A coupling is the size of eQVzz/h, for the isotope's tabulated quadrupole moment Q (Stone, IAEA, INDC(NDS)-0833, 2021). A site's number counts its element's sites in the structure's order.", "The gradient at Ni is less sure than the known error says. In our repeats of gradients over 0.3 × 10²¹ V/m² that passed our other checks, our DFT code's and VASP's sizes differed by over a quarter at 17 of 48 sites of Ni and 12 of 44 of Ir, against 4% of all others.", "The gradients are those of the magnetic state, whose order, uneven filling of the orbitals or slight distortion can give a site a gradient or an asymmetry that the structure's symmetry forbids. Where it makes a site's atoms differ, the largest is given. An NQR line leaves out the hyperfine field of that order, which would split it.", "The remaining notes are on the crystal's structure and ground state.", "r²SCAN+U can choose the wrong magnetic order, or give one to a crystal that really has none."], "caution": "Some of these results are doubtful; see the notes after them.", "structure": {"cell": {"a": 5.593, "b": 5.587, "c": 9.651, "beta": 125.22}, "sites": [["La", "4e", 0.2595, 0.0514, 0.7512], ["Ni", "2a", 0, 0, 0], ["Ru", "2d", 0.5, 0, 0.5], ["O", "4e", 0.1689, 0.0083, 0.2534], ["O", "4e", 0.2497, 0.6992, 0.0411], ["O", "4e", 0.3441, 0.2113, 0.0482]], "relaxed_in": "r²SCAN+U (U = 2.4 eV on Ni)", "starting_structure": "a measured one from the Crystallography Open Database"}, "values": {"sites": {"La": {"Vzz_1e21_V_per_m2": -10.8, "asymmetry": 0.57, "Vzz_axis": "at 49° to its shortest bond (to O)", "isotope": "139La", "quadrupole_coupling_size_MHz": 53.6, "highest_NQR_line_MHz": 11.1}, "Ni": {"Vzz_1e21_V_per_m2": 0.56, "asymmetry": 0.98, "isotope": "61Ni", "quadrupole_coupling_size_MHz": 2.2, "highest_NQR_line_MHz": 1.27}, "Ru": {"Vzz_1e21_V_per_m2": -18.7, "asymmetry": 0.2, "isotope": "101Ru", "quadrupole_coupling_size_MHz": 208, "highest_NQR_line_MHz": 61.9}, "O1": {"Vzz_1e21_V_per_m2": 7.24, "asymmetry": 0.32, "isotope": "17O", "quadrupole_coupling_size_MHz": 4.48, "highest_NQR_line_MHz": 1.32}, "O2": {"Vzz_1e21_V_per_m2": 7.0, "asymmetry": 0.22, "isotope": "17O", "quadrupole_coupling_size_MHz": 4.33, "highest_NQR_line_MHz": 1.29}, "O3": {"Vzz_1e21_V_per_m2": 7.24, "asymmetry": 0.17, "isotope": "17O", "quadrupole_coupling_size_MHz": 4.48, "highest_NQR_line_MHz": 1.34}}}, "ground_state": {"method": "r²SCAN+U", "program": "our DFT code", "energy_above_hull_meV_per_atom": 0, "magnetic_order": "ferrimagnetic"}, "notes_on_the_results": {"notes": ["Where the asymmetry is near 1, Vzz's sign and axis say little.", "The remaining notes are on the crystal's structure and ground state.", "Against the structure on which the magnetic orders were first compared, the lowest one's relaxation shifts atoms by up to 0.06 Å.", "The electrons with a U may settle in several states, and this is the lowest that a search found in this cell.", "The crystal has moments on Ru, which has no U, and in our tests on such compounds so narrow a gap in r²SCAN+U was typically a seventh of HSE06's.", "The ground state leaves out spin–orbit coupling, which is strong on Ru, and can change or remove the moments, and with them the order and any gap."]}, "run_times": {"this_property": ["Our DFT code, r²SCAN+U single point with electric field gradients (20 atoms, 160 k-points, spin-polarised): 40 s on 16 vCPUs (Intel Xeon)."]}}